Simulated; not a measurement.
{"formula": "CuInCr4Te8", "space_group": "F-43m", "property": "plasma frequency and Fermi velocity", "method": {"name": "r²SCAN+rVV10", "program": "The DFT code and BoltzTraP2 26.3.1", "known_error": "In our tests on 28 metals, its plasma frequencies missed the measured ones by 13% in the median and were mostly too high, most of all in the magnets Fe and FeSn, at 1.7 and 2.6 times the measured."}, "notes": ["BoltzTraP2 interpolated the bands from 145 irreducible k-points. The sums over the Fermi surface are at 300 K, without spin–orbit coupling. The plasma frequency is Drude's, unscreened. All electrons are taken to have one mean free path λ, which isn't calculated. Correlations that make electrons heavier are left out.", "These are the figures of the magnetic order that is given, and can change much with that order.", "The remaining notes are on the crystal's structure and ground state.", "r²SCAN+rVV10 can give a metal moments that are too large, or that the real one lacks, and can choose the wrong order."], "caution": "Some of these results are doubtful; see the notes after them.", "structure": {"cell": {"a": 11.435}, "sites": [["Cu", "4a", 0, 0, 0], ["In", "4c", 0.25, 0.25, 0.25], ["Cr", "16e", 0.6293, 0.6293, 0.6293], ["Te", "16e", 0.3892, 0.3892, 0.3892], ["Te", "16e", 0.8678, 0.8678, 0.8678]], "relaxed_in": "r²SCAN+rVV10", "starting_structure": "a calculated one, made by putting other elements into a structure from the Materials Project or the Crystallography Open Database and relaxing it with the learned potential PET-OMat"}, "values": {"plasma_frequency_eV": 0.59, "rms_fermi_velocity_1e5_m_per_s": 2.5, "resistivity_times_mean_free_path_1e-16_ohm_m2": 438, "spin_polarisation_of_current_percent": -42}, "ground_state": {"method": "r²SCAN+rVV10", "program": "dft", "energy_above_hull_meV_per_atom": 3, "magnetic_order": "ferromagnetic"}, "notes_on_the_results": {"notes": ["The mean plasma frequency is 0.31 eV for the majority spin and 0.49 eV for the minority spin, which add in squares. In these sums the two spins have 0.04 and 0.01 states per eV and atom, with root-mean-square velocities of 1.51 and 4.60 × 10⁵ m/s. With one relaxation time, the current's spin polarisation is 42%, in favour of the minority spin.", "In this method it has few carriers, whose number rests on a slight overlap of the bands, so these figures are only rough.", "The remaining notes are on the crystal's structure and ground state.", "The ground state's bands, in r²SCAN+rVV10, touch or overlap only slightly, and that functional can close a real gap.", "Spin–orbit coupling takes the ground state's density of states at the Fermi level from 0.06 to 0.10 per eV per atom."]}, "run_times": {"this_property": ["r²SCAN+rVV10 single point with band energies, 7 runs (14 atoms, 6×6×6 k-mesh, spin-polarised): from 20 s (bands at 16 k-points) to 2.4 min (bands at 320 k-points) on 16 vCPUs (AMD EPYC), summing to 8.9 min.", "BoltzTraP2, band interpolation and Boltzmann transport, 4 runs (14 atoms, 10 bands): from 2 s (16 irreducible k-points) to 4 s (145 irreducible k-points) on 4 vCPUs (AMD EPYC), summing to 10 s.", "Together these used 2.4 vCPU-hours."]}}